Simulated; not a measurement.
{"formula": "NaMgAl(SO4)3", "space_group": "R3c", "property": "electric field gradients and quadrupole couplings", "method": {"name": "r²SCAN", "program": "dft", "known_error": "In our tests on 74 crystals, 83 quadrupole couplings of various elements lay typically 10% from the measured ones, and within 25% four times in five, though small ones can be far off."}, "notes": ["The gradients are for atoms at rest. Vzz is the tensor's principal value of largest size. A coupling is the size of eQVzz/h, for the isotope's tabulated quadrupole moment Q (Stone, IAEA, INDC(NDS)-0833, 2021). A site's number counts its element's sites in the structure's order.", "The remaining notes are on the crystal's structure and ground state.", "The gap in r²SCAN is typically 20 to 30% too narrow, by our tests."], "values": {"sites": {"Na": {"Vzz_1e21_V_per_m2": -1.03, "asymmetry": 0.0, "isotope": "23Na", "quadrupole_coupling_size_MHz": 2.58, "highest_NQR_line_MHz": 1.29}, "Mg": {"Vzz_1e21_V_per_m2": 0.34, "asymmetry": 0.0, "isotope": "25Mg", "quadrupole_coupling_size_MHz": 1.62, "highest_NQR_line_MHz": 0.487}, "Al": {"Vzz_1e21_V_per_m2": -0.169, "asymmetry": 0.0, "Vzz_axis": "along c", "isotope": "27Al", "quadrupole_coupling_size_MHz": 0.598, "highest_NQR_line_MHz": 0.179}, "S": {"Vzz_1e21_V_per_m2": -2.42, "asymmetry": 0.5, "isotope": "33S", "quadrupole_coupling_size_MHz": 4.06, "highest_NQR_line_MHz": 2.12}, "O1": {"Vzz_1e21_V_per_m2": 13.3, "asymmetry": 0.11, "isotope": "17O", "quadrupole_coupling_size_MHz": 8.23, "highest_NQR_line_MHz": 2.46}, "O2": {"Vzz_1e21_V_per_m2": 14.9, "asymmetry": 0.26, "isotope": "17O", "quadrupole_coupling_size_MHz": 9.23, "highest_NQR_line_MHz": 2.73}, "O3": {"Vzz_1e21_V_per_m2": 14.1, "asymmetry": 0.12, "isotope": "17O", "quadrupole_coupling_size_MHz": 8.72, "highest_NQR_line_MHz": 2.61}, "O4": {"Vzz_1e21_V_per_m2": 15.8, "asymmetry": 0.1, "isotope": "17O", "quadrupole_coupling_size_MHz": 9.76, "highest_NQR_line_MHz": 2.92}}}, "structure": {"cell": {"a": 8.401, "c": 21.506}, "sites": [["Na", "6a", 0, 0, 0.0008], ["Mg", "6a", 0, 0, 0.143], ["Al", "6a", 0, 0, 0.3513], ["S", "18b", 0.0488, 0.37, 0.4145], ["O", "18b", 0.0108, 0.202, 0.6922], ["O", "18b", 0.0429, 0.19, 0.4108], ["O", "18b", 0.1428, 0.472, 0.7527], ["O", "18b", 0.1581, 0.4613, 0.4713]], "relaxed_in": "r²SCAN", "starting_structure": "a calculated one from the Materials Project"}, "ground_state": {"method": "r²SCAN", "program": "dft", "energy_above_hull_meV_per_atom": 8, "magnetic_order": "none"}, "notes_on_the_results": {"notes": ["By Löwdin's projections, Al's p orbital along the axis of Vzz holds 0.41 electrons, and the two across it 0.40 each on average. These counts move charge from anions to cations, so they compare only between sites with like neighbours, and to about 0.03 electron. In our tests an imbalance of under 0.2 electron followed the gradient poorly."]}, "run_times": {"this_property": ["r²SCAN single point with electric field gradients (36 atoms, 108 k-points): 20 s on 16 vCPUs (Intel Xeon).", "r²SCAN single point (36 atoms, 108 k-points): 18 s on 16 vCPUs (Intel Xeon).", "Together these used 10 vCPU-minutes."]}}